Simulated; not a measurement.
{"formula": "MgP4", "space_group": "P2_1/c", "property": "barrier to an ion's migration", "of": {"ion": "Mg", "charge": 2, "mechanism": "interstitial", "path": "the easiest"}, "method": {"name": "r²SCAN in a supercell, on paths from nudged elastic bands in the learned potential PET-MAD", "program": "The DFT code, with UPET 0.3.1 and ASE 3.30 for the paths", "known_error": "For insulators' own interstitials we have compared only four barriers with measurements, and plain r²SCAN was 0.2 to 0.4 eV too low for F in three fluorites, and 0.06 for Ag in AgBr."}, "notes": ["The barrier is the least energy, above the lowest form of one isolated interstitial, at which the hops that were found join into an endless path. The energy to make the interstitial, its binding to other defects, and zero-point motion are left out.", "The supercell has 60 atoms and repeats every 10.2 Å, with the crystal's lattice held. The interstitial is made by adding Mg²⁺, against a uniform background charge, so no polaron goes with it.", "The potential's own figures, the hops' lengths and the size corrections come from structures that the learned potential PET-MAD relaxed and DFT didn't. The potential was trained on r²SCAN, and has no notion of charge.", "Each energy has its own size correction, for the strain between the defect and its periodic copies, which the potential finds in a cell of 300 atoms.", "The limiting hop is that of DFT's path, and needn't be the one that sets the potential's own barrier.", "The search follows a limited number of forms and hops, and can miss a lower path.", "Fixed settings of the search for hops, unless a run says otherwise: BFGS relaxes the defect's forms to 0.015 eV/Å or for 150 steps, whichever comes first. Each hop is first relaxed halfway along, in up to 5 of the roomiest ways past the atoms in between. Only hops that may bear on a barrier, and a few more, get a band, by one of those ways. Another way gets one only if its middle lies below that band's top, so a lower way can be missed. A band starts with 5 to 9 images between its ends, and has springs of 1 eV/Å² and the improved tangent. FIRE moves it to 0.3 eV/Å or for 25 steps, and then, with its top image climbing and looser limits for the others, to 0.04 eV/Å or for 80 steps. A band that passes a resting place is split there. A top image that hasn't settled is then moved on its own, by BFGS. A hop is given up if its ends relax to other places, if over 0.12 eV/Å is left on its top image, or if an atom jumps over 2.2 Å between images. In a larger cell BFGS relaxes each form and saddle to 0.01 eV/Å or for 110 steps, with a saddle kept from moving along its unstable mode, or along its band if none is found. It counts as lost there if its fastest atom's distance to one of its 4 nearest neighbours changes by over 0.3 Å. Any band still running 120 minutes into the search is stopped, and so is any relaxation at 180 minutes.", "Fixed settings of the denser bands in PET-MAD: up to 12 hops that still have no saddle, and may decide the easiest path or the barrier that was asked for, get such bands from two starts, and keep the lower. Those have 7 to 35 images between their ends, whatever number the run has set, and springs of 5 eV/Å². FIRE moves them whole for up to 250 steps, and only then do their top images climb, by BFGS. They are given up 220 minutes into the search, and in this potential the search's other two limits on time are 180 minutes longer than usual.", "Fixed settings of DFT's correction of a hop: it takes up to 10 quasi-Newton steps, which start from the potential's force constants and move no atom over 0.2 Å. They end once the next is predicted to change the energy by under 0.02 eV, or 0.06 after the last that is allowed, and that change is added. A saddle whose first forces reach 0.15 eV/Å (rms) is also tested by a step off it, if any step is left."], "structure": {"cell": {"a": 5.176, "b": 5.104, "c": 7.56, "beta": 98.76}, "sites": [["Mg", "2a", 0, 0, 0], ["P", "4e", 0.2536, 0.206, 0.7536], ["P", "4e", 0.3975, 0.6086, 0.0994]], "relaxed_in": "r²SCAN", "starting_structure": "a measured one from the Crystallography Open Database"}, "values": {"barrier_eV": 0.61, "path_crosses_the_crystal": "along a", "hops_calculated_in_DFT": [{"between": "form A and form B", "atoms_move_by_Å": [2.59, 2.42], "saddle_above_the_lowest_form_eV": 0.61}, {"between": "form A and form A", "atoms_move_by_Å": [2.59, 2.59], "saddle_above_the_lowest_form_eV": 0.61}, {"between": "form B and form B", "atoms_move_by_Å": [2.42, 2.42], "saddle_above_the_lowest_form_eV": 0.61}, {"between": "form A and form B", "length_Å": 2.44, "saddle_above_the_lowest_form_eV": 0.63}, {"between": "form B and form C", "length_Å": 2.29, "saddle_above_the_lowest_form_eV": 0.84}], "neighbours_of_the_ion_that_moves_farthest": {"at_the_limiting_saddle": "3 P at 2.37 to 2.74 Å and 1 Mg at 2.72 Å", "nearest_other_atom_there": "P at 2.92 Å", "nearest_P_there_had_they_not_moved": "1.94 to 2.96 Å"}, "size_correction_in_the_barrier_eV": -0.01, "by_the_learned_potential_alone": {"barrier_eV": 0.66, "energies_along_the_limiting_hop_without_size_correction_eV": [0.0, 0.27, 0.68, 0.61, 0.66, 0.24, 0.0], "limiting_hop_bows_by_Å": 0.5}}, "ground_state": {"method": "r²SCAN", "program": "dft", "energy_above_hull_meV_per_atom": 0, "magnetic_order": "none"}, "notes_on_the_results": {"notes": ["As the potential relaxes it, without DFT, the interstitial can rest in several forms. Form A is at (0.50, 0.00, 0.00), with 6 P at 2.44 to 2.75 Å and 2 Mg at 2.98 Å. Form B, which is 0.15 eV higher, is at (0.80, 0.30, 0.18), with 6 P at 2.45 to 2.75 Å and 2 Mg at 2.89 to 2.96 Å. Form C, which is 0.50 eV higher, is at (0.01, 0.02, 0.47), with 5 P at 2.42 to 2.64 Å and 2 Mg at 2.88 to 2.98 Å.", "In the potential, and before any correction for the cell's size, the limiting hop has a resting place on the way, 0.07 eV below the saddle.", "On the potential's interstitial and saddle, r²SCAN found forces of 0.09 eV/Å (rms). Relaxing them in r²SCAN moved atoms by up to 0.05 Å. That took 1 step for the interstitial and 1 step for the saddle.", "Of 33 candidate hops, the potential has a finished band for 24. The search dropped 2 of the 33 beforehand, for lying over about 5 eV halfway or for sliding to another resting place. With no correction for the cell's size, it has the limiting hop's top at 0.68 eV. The lowest hops that this calculation left to the potential are one from form C to form C, in which 2 atoms move together, by 2.64 and 2.48 Å, with its top at 1.05 eV; one from form B to form C, of 3.09 Å along ⟨122⟩, at 1.11 eV; one from form B to form C, in which 2 atoms move together, by 2.66 and 2.48 Å, at 1.11 eV. Those with no finished band include one from form A to form C, of 3.51 Å, whose roughly relaxed middle lies at 1.34 eV.", "By the potential alone, on structures that it relaxed and with its size corrections, joining hops into one network in the ab plane takes 0.04 eV more than its own easiest path.", "As the potential relaxes it, form C has equivalent places 0.5 Å apart, which the search counts as one. No saddle was sought for the step between them, so if a network in more directions needs that step, its barrier may be higher.", "Joining hops into one network in all three directions takes 1.20 eV without a size correction, by a calculation that rests partly on structures which only the potential relaxed.", "In the supercell the potential has 0.67 eV for the saddle that limits its own easiest path, and on the same structures, with no atom moved, a second potential, PET-OMat, has 0.59 eV.", "The remaining notes are on the crystal's structure and ground state.", "At its size, the gap in r²SCAN is typically 20 to 40% too narrow, by our tests, and can be under half the real one."]}, "run_times": {"this_property": ["The learned potential PET-MAD, relaxations and nudged elastic bands for an interstitial's hops, then single points of the smaller cell in PET-OMat (61 atoms, at least 24 paths, minima and saddles relaxed again with 301 atoms): 1.7 h on 16 vCPUs (AMD EPYC).", "The learned potential PET-MAD, finite-difference Hessian to precondition DFT's steps, 6 runs (61 atoms): 35 to 51 s each on 4 vCPUs (AMD EPYC), summing to 4.5 min.", "r²SCAN single point, 12 runs (61 atoms, 6 k-points, charged cell): 12 to 19 s each on 16 vCPUs (Intel Xeon), summing to 3.1 min.", "Together these used 29 vCPU-hours."]}}